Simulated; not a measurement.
{"material": "amorphous Si₅₈C₁₉H₁₆O₇ at 2.292 g/cm³", "nominal_atomic_percent": {"C": 19.0, "H": 16.0, "O": 7.0, "Si": 58.0}, "how_its_cells_were_made": "Learned potentials (NEPs) cooled 6 melts of about 113 atoms (starting temperature 2900 to 3400 K) at 6.5 to 28 K/ps, at the stated density. Of several coolings of each, the amorphous one of lowest energy was annealed by the learned potential PET-MAD. The amorphous ones were 5 from the NEP fitted to PBEsol. VASP, in r²SCAN+rVV10 without spin, then relaxed each glass's atoms at 0 K. Springs hindered gas molecules from forming while it was hot, and O from bonding to C or H. The density is an input. So fast a quench leaves far more dangling bonds than a real film has, and the composition may really crystallise or unmix.", "remarks": ["Some of these results are doubtful; see the notes after them."], "cell": "Number 1 of 5. One cell's values scatter about the glass's.", "atoms_in_the_cell": {"C": 21, "H": 18, "O": 8, "Si": 65}, "structure": {"method": "A learned potential's quench, last relaxed in r²SCAN+rVV10 by our DFT code.", "cubic_cell_side_angstrom": 11.723, "positions_angstrom": {"C": [[9.76, 8.26, 4.81], [11.21, 10.68, 6.37], [10.25, 8.58, 8.53], [8.17, 9.86, 6.71], [8.13, 6.99, 1.12], [10.72, 6.48, 0.41], [6.59, 0.2, 7.92], [9.65, 0.1, 8.59], [8.8, 6.51, 9.8], [0.51, 7.81, 6.64], [7.77, 10.26, 3.49], [7.39, 9.26, 9.61], [8.64, 0.86, 5.59], [6.46, 8.13, 5.09], [7.8, 6.44, 6.8], [0.31, 6.43, 9.23], [9.98, 4.69, 7.76], [4.64, 6.2, 6.46], [5.15, 9.11, 7.69], [5.6, 11.0, 5.35], [5.76, 6.63, 9.36]], "H": [[1.38, 2.37, 9.05], [3.28, 2.12, 0.43], [1.89, 11.28, 4.21], [4.25, 2.73, 2.77], [11.27, 2.14, 2.13], [3.16, 9.51, 0.3], [6.12, 2.2, 0.73], [2.4, 11.38, 1.85], [2.09, 8.38, 2.13], [5.12, 9.66, 3.2], [7.29, 6.69, 3.46], [11.59, 11.51, 0.04], [0.53, 9.12, 4.25], [6.17, 2.37, 9.66], [3.29, 7.33, 8.54], [5.86, 4.36, 11.01], [8.57, 4.55, 0.22], [1.42, 10.36, 10.41]], "O": [[8.38, 2.4, 7.85], [7.28, 4.45, 8.73], [10.36, 11.04, 3.8], [11.38, 1.56, 4.95], [9.21, 3.35, 10.2], [1.54, 7.7, 11.45], [10.12, 9.08, 2.07], [9.31, 8.97, 11.35]], "Si": [[0.95, 11.39, 7.48], [5.26, 0.63, 6.61], [8.97, 8.33, 9.74], [7.45, 2.07, 1.41], [2.95, 0.98, 7.03], [0.35, 8.13, 8.39], [9.7, 7.94, 1.0], [6.81, 10.01, 8.01], [11.32, 1.12, 8.8], [4.44, 6.61, 0.97], [6.58, 8.74, 3.35], [10.44, 0.24, 5.18], [3.38, 4.36, 9.06], [8.35, 5.95, 2.71], [5.7, 4.47, 4.08], [2.75, 0.2, 3.19], [9.2, 2.28, 11.48], [3.9, 5.77, 3.14], [7.96, 10.22, 11.12], [10.01, 6.39, 4.33], [8.77, 0.39, 10.24], [6.09, 10.32, 0.71], [4.79, 11.39, 10.76], [8.99, 5.9, 11.55], [1.8, 4.62, 2.74], [7.35, 6.08, 8.64], [1.34, 5.18, 8.24], [2.91, 1.05, 11.16], [1.44, 6.38, 6.12], [2.71, 8.18, 0.79], [8.13, 2.86, 5.25], [11.28, 2.66, 0.73], [7.66, 3.72, 3.04], [1.8, 9.81, 9.08], [4.18, 9.61, 9.31], [5.8, 2.91, 5.88], [0.28, 2.99, 5.58], [5.05, 9.19, 5.83], [0.35, 4.89, 0.85], [3.53, 7.12, 5.19], [4.69, 7.26, 8.0], [9.85, 10.18, 7.61], [7.54, 10.98, 5.25], [9.53, 9.64, 3.49], [11.47, 8.96, 5.51], [11.46, 3.46, 7.77], [8.33, 0.84, 7.45], [9.05, 5.09, 6.15], [2.86, 2.11, 9.1], [0.51, 0.97, 11.08], [4.24, 4.39, 6.89], [6.45, 0.9, 9.66], [6.28, 6.31, 5.6], [6.97, 11.63, 2.36], [8.71, 3.71, 8.7], [0.29, 5.09, 4.47], [5.96, 8.2, 10.35], [8.19, 8.17, 5.94], [5.01, 11.29, 3.62], [10.28, 6.34, 8.64], [2.66, 2.91, 5.68], [0.51, 6.5, 11.03], [4.9, 5.42, 10.56], [2.88, 2.56, 3.35], [6.39, 7.9, 0.99]]}}, "density": {"method": "It's an input.", "g_per_cm3": 2.29}, "pressure": {"method": "The static pressure at that density, in r²SCAN+rVV10 by our DFT code.", "known_error": "It was within 1.5 GPa of VASP's in 19 films. It depends on the quench, and isn't a prediction of a deposited film's stress.", "gpa": -1.4}, "thermal_conductivity": {"method": "Calculated by the harmonic theory of Allen and Feldman, in r²SCAN+rVV10 without spin, by our plane-wave PAW DFT code. That relaxed the cell's atoms again at its volume, to 0.003 eV/Å, and found its force constants by perturbation theory, at 500 eV and the k-point (¼, ¼, ¼). They were interpolated to 4×4×4 wavevectors, with the long-ranged forces of the Born charges. A mode's diffusivity sums its couplings to the others by the heat flux, and we gave that sum's delta function a Gaussian's standard deviation of 1.3 meV, which is four spacings of the lower half of the modes. The modes have Bose–Einstein statistics, and the structure is frozen at every temperature. Anharmonicity, the long free paths of sound waves, any electrons' heat and a film's interfaces are left out.", "known_error": "It failed its check, and can read far too low. For 17 films of silicon nitride, silicon and carbon at room temperature, it gave a median 0.7 of the measured value, and 0.4 to 1.0 for eight in ten. It told them apart no better than one constant does. Hydrogenated silicon came out at a third of the measured value, and a bulk diamond-like carbon at under a tenth. Three carbon films read 0.8 to 1.5 at room temperature, and 0.4 to 0.9 at 100 K.", "cautions": ["Some of these results are doubtful; see the notes after them."], "at_300_k_w_per_m_k": 0.714, "along_x_y_and_z_at_300_k_w_per_m_k": [0.65, 0.82, 0.673], "by_temperature_w_per_m_k": {"100 K": 0.364, "150 K": 0.514, "200 K": 0.61, "250 K": 0.672, "300 K": 0.714, "400 K": 0.765, "500 K": 0.792, "600 K": 0.808}, "notes_on_the_results": {"cautions": ["In this cell, halving or doubling the Gaussian changes the value at 100 K by 16%."]}}, "dielectric_response": {"method": "Perturbation theory in r²SCAN+rVV10 by our DFT code, on a shifted 2×2×2 mesh, with the ions' part from the harmonic modes at Γ. One soft mode can dominate that part in a cell.", "known_error": "These weren't checked against measurements, and defect levels in a quenched cell's gap can inflate them. In 16 cells the electronic constant was a median 7% above that of a method in VASP, and the static one 11%.", "electronic_dielectric_constant": 8.8, "static_dielectric_constant": 11.6, "mean_born_charges_e": {"C": -2.92, "H": -0.6, "O": -2.54, "Si": 1.42}}, "notes_on_the_results": {"remarks": ["1 of the 6 melts ended with crystallites or stacked layers, and is left out."]}, "run_times": ["r²SCAN+rVV10 relaxation, perturbation theory with a field and Allen–Feldman sums in our DFT code (112 atoms): 862 s on 16 vCPUs (AMD EPYC)."]}